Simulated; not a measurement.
{"formula": "Sc5VRu6", "space_group": "Cmmm", "property": "Bader charges", "method": {"name": "r²SCAN, with Bader's analysis of the density", "program": "our DFT code", "known_error": "In our tests on over 100 crystals, our DFT code's and VASP's mean charges of an element differed by 0.01 e in the median, and by about 0.3 e at most, in perchlorates, where our DFT code's match a calculation with all the electrons."}, "notes": ["Sites are numbered by element in the order of the structure's list, and are given only where an element's atoms differ by 0.05 e or more.", "A Bader charge is not an oxidation state: in a salt it's usually smaller, and in an alloy it also counts how the atoms share the space.", "Our own script averages the atoms' charges, and gives any maximum of the density on a bond between two like atoms of a non-metal or metalloid to those atoms.", "Electrons between the atoms, as in an electride, count as an atom's unless the density has a maximum there."], "values": {"mean_charges_e": {"Sc": 1.48, "V": 1.06, "Ru": -1.41}, "charges_of_unlike_sites_e": {"Ru1": -1.31, "Ru2": -1.46}, "mean_basin_volumes_Å3": {"Sc": 9.8, "V": 10.4, "Ru": 21.5}}, "structure": {"cell": {"a": 4.462, "b": 13.374, "c": 6.323}, "sites": [["Sc", "2a", 0, 0, 0], ["Sc", "4i", 0, 0.3336, 0], ["Sc", "4j", 0, 0.3336, 0.5], ["V", "2d", 0, 0, 0.5], ["Ru", "4l", 0, 0.5, 0.2652], ["Ru", "8n", 0, 0.1597, 0.2579]], "relaxed_in": "r²SCAN", "starting_structure": "a calculated one from the Alexandria database"}, "ground_state": {"method": "r²SCAN", "program": "our DFT code", "energy_above_hull_meV_per_atom": 2, "magnetic_order": "none"}, "run_times": {"this_property": ["Our DFT code, r²SCAN single point with Bader charges (12 atoms, 480 k-points): 16 s on 16 vCPUs (AMD EPYC)."]}}